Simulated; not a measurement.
{"material": "amorphous Zr₀.₉Si₀.₁O₂ on GaP", "family": "amorphous insulators on silicon, germanium and other cubic channels", "design": {"channel": "GaP", "host": "Zr", "guest": "Si", "share": 0.1, "nitrogen": 0}, "what": "one cell of amorphous Zr₀.₉Si₀.₁O₂", "formula": "Zr30O66Si3", "method": "Quenched from the melt with the learned potential PET-MAD, which also gave the vibrations, and relaxed with its cell in r²SCAN (our DFT code). The gap with vibrations is from one snapshot, so its difference from the gap at rest is noisy. A gap is at Γ. It passes over one filled level for every 20 anions, and up to as many empty ones that are spread over fewer than ten atoms. The optical permittivity is from r²SCAN in VASP.", "check_against_measurements": {"summary": "This method failed its check, against internal photoemission from one group on 12 channels and photoemission from seven groups on silicon. Between channels, a change in the insulator's conduction edge over the channel's valence edge was 0.68 eV off (root mean square), where 0.5 was allowed and predicting no change gives 0.70. A change of insulator was 0.69 eV off for electrons, against 0.64, and 0.87 for holes, against 0.92. Without silica, both were about twice as far off as predicting no change. Against internal photoemission, the conduction edges of insulators other than silica lay 0.5 eV too low on silicon, on average, and 0.5 eV too high on germanium. Barriers for holes were 0.7 eV too high on average, and Al₂O₃'s and HfO₂'s on silicon 0.9 to 2.3 eV too high. Nine of the alloy channels weren't compared, SiGe among them. The channel's gap, which the barrier for electrons subtracts, is unchecked, as are the density, the permittivity and the bonds.", "properties": {}}, "caveats": ["By our own rule, a cell is partly crystallised if its cations' strongest Bragg peak is over half a perfect crystal's. Glassy ones have 0.15 to 0.4 of it, and some lie between.", "The hybrid's gaps of these glasses can miss those of real films by about 2 eV either way. Silica's is 9.9 eV against a measured 8.9 (Afanas'ev and Stesmans, 2000)."], "quench_ps": 13.8, "partly_crystallised": false, "density_g_cm3": 4.751, "optical_permittivity_zz": 4.112, "gap_ev": {"r2scan": 4.343, "hse06": 5.421, "dielectric_dependent_pbe0": 6.127, "dielectric_dependent_pbe0_with_vibrations": 5.877}, "cations": {"Si": {"anions_around": 4.0, "median_bond_angstrom": 1.63}, "Zr": {"anions_around": 6.267, "median_bond_angstrom": 2.123}}, "largest_force_left_ev_angstrom": 0.056, "structure_from_learned_potential": {"lattice_angstrom": [[11.072, 0.0, 0.0], [0.0, 11.072, 0.0], [0.0, 0.0, 11.072]], "sites_fractional": [["Si", 0.9052, 0.7014, 0.6925], ["O", 0.9822, 0.3332, 0.2742], ["O", 0.5682, 0.602, 0.0158], ["O", 0.4146, 0.3033, 0.7607], ["Zr", 0.7483, 0.01, 0.9432], ["Zr", 0.4812, 0.9491, 0.4619], ["Zr", 0.2687, 0.1943, 0.7875], ["Zr", 0.382, 0.2577, 0.4163], ["O", 0.8476, 0.3096, 0.5227], ["O", 0.2313, 0.1078, 0.1252], ["O", 0.1854, 0.3692, 0.725], ["Zr", 0.9938, 0.5617, 0.0668], ["O", 0.3305, 0.5915, 0.0994], ["O", 0.3168, 0.8275, 0.6737], ["O", 0.5569, 0.755, 0.8119], ["Zr", 0.6752, 0.2761, 0.4374], ["Zr", 0.4583, 0.9157, 0.7588], ["O", 0.5573, 0.8442, 0.5933], ["Zr", 0.5037, 0.4731, 0.1456], ["O", 0.4817, 0.6216, 0.2739], ["O", 0.3958, 0.3482, 0.0747], ["O", 0.1208, 0.4377, 0.1236], ["O", 0.9814, 0.1109, 0.5748], ["O", 0.0536, 0.6981, 0.9612], ["O", 0.982, 0.8725, 0.2105], ["Zr", 0.1993, 0.963, 0.3706], ["O", 0.9298, 0.9484, 0.9804], ["O", 0.9493, 0.3286, 0.7512], ["Zr", 0.4111, 0.6832, 0.9597], ["Zr", 0.0549, 0.4379, 0.6195], ["Si", 0.1085, 0.0591, 0.6323], ["O", 0.7904, 0.1832, 0.3096], ["O", 0.8645, 0.116, 0.8338], ["O", 0.3712, 0.0672, 0.862], ["Zr", 0.3422, 0.9658, 0.0498], ["Zr", 0.837, 0.1918, 0.6687], ["O", 0.6151, 0.0384, 0.8132], ["Zr", 0.5568, 0.1913, 0.7048], ["O", 0.3379, 0.0722, 0.4037], ["O", 0.8713, 0.522, 0.1957], ["Zr", 0.9675, 0.211, 0.3989], ["O", 0.3373, 0.4024, 0.514], ["O", 0.3413, 0.5686, 0.8438], ["O", 0.2168, 0.1557, 0.6177], ["O", 0.1591, 0.9323, 0.9861], ["Zr", 0.3348, 0.4719, 0.6987], ["Zr", 0.4493, 0.5341, 0.4306], ["O", 0.599, 0.9248, 0.3325], ["O", 0.3426, 0.8263, 0.4204], ["O", 0.4513, 0.5959, 0.6081], ["O", 0.6883, 0.5674, 0.7691], ["O", 0.694, 0.854, 0.0112], ["Zr", 0.3161, 0.7123, 0.2351], ["O", 0.0663, 0.0761, 0.3198], ["O", 0.7322, 0.1181, 0.0793], ["Zr", 0.6197, 0.6757, 0.6319], ["Zr", 0.8172, 0.5698, 0.3988], ["O", 0.2682, 0.5773, 0.3659], ["O", 0.707, 0.3011, 0.7631], ["O", 0.25, 0.3171, 0.2938], ["O", 0.0373, 0.7708, 0.6856], ["O", 0.076, 0.6467, 0.2226], ["O", 0.1673, 0.2507, 0.9306], ["O", 0.4575, 0.0574, 0.6228], ["O", 0.8975, 0.3677, 0.9866], ["O", 0.1448, 0.9439, 0.5521], ["Zr", 0.06, 0.0055, 0.1222], ["O", 0.9896, 0.532, 0.4525], ["Zr", 0.1194, 0.4591, 0.324], ["Si", 0.0042, 0.7578, 0.2949], ["O", 0.5343, 0.2991, 0.55], ["Zr", 0.198, 0.7547, 0.5723], ["O", 0.6949, 0.1341, 0.5784], ["Zr", 0.6233, 0.0638, 0.2222], ["O", 0.8456, 0.7778, 0.805], ["O", 0.2276, 0.8884, 0.2073], ["O", 0.4894, 0.3866, 0.3253], ["Zr", 0.7006, 0.7, 0.924], ["O", 0.3643, 0.849, 0.9027], ["O", 0.6387, 0.58, 0.4727], ["Zr", 0.9876, 0.2214, 0.9208], ["O", 0.6537, 0.3799, 0.111], ["O", 0.0929, 0.3304, 0.4754], ["O", 0.1845, 0.576, 0.6194], ["O", 0.4846, 0.0545, 0.1187], ["O", 0.9831, 0.1688, 0.0887], ["O", 0.5467, 0.1606, 0.3585], ["O", 0.739, 0.4123, 0.3348], ["Zr", 0.0387, 0.8535, 0.8759], ["O", 0.4172, 0.8075, 0.1149], ["O", 0.8689, 0.7236, 0.3348], ["Zr", 0.2366, 0.2886, 0.1089], ["O", 0.8114, 0.6935, 0.5803], ["O", 0.9339, 0.5561, 0.7211], ["Zr", 0.8147, 0.3375, 0.1729], ["O", 0.8336, 0.5788, 0.958], ["O", 0.1012, 0.7874, 0.4026], ["Zr", 0.813, 0.4471, 0.8259], ["O", 0.0958, 0.0404, 0.777]]}, "structure_after_r2scan": {"lattice_angstrom": [[10.96, -0.272, -0.033], [-0.272, 11.007, -0.266], [-0.033, -0.266, 11.247]], "sites_fractional": [["Si", 0.9093, 0.6892, 0.6991], ["O", 0.9626, 0.319, 0.2864], ["O", 0.5608, 0.6158, 0.0115], ["O", 0.4048, 0.3218, 0.7428], ["Zr", 0.699, 0.0315, 0.9555], ["Zr", 0.4924, 0.9307, 0.4612], ["Zr", 0.2535, 0.2116, 0.7813], ["Zr", 0.3909, 0.2651, 0.3925], ["O", 0.8593, 0.3008, 0.5442], ["O", 0.2689, 0.1124, 0.1262], ["O", 0.173, 0.3723, 0.7222], ["Zr", 0.9933, 0.5606, 0.0674], ["O", 0.3148, 0.602, 0.0846], ["O", 0.3125, 0.8116, 0.6728], ["O", 0.5646, 0.7545, 0.8065], ["Zr", 0.6867, 0.2603, 0.4519], ["Zr", 0.4607, 0.9092, 0.7439], ["O", 0.5674, 0.8331, 0.5898], ["Zr", 0.4925, 0.4859, 0.1366], ["O", 0.4639, 0.6341, 0.2659], ["O", 0.3807, 0.3598, 0.062], ["O", 0.1128, 0.4396, 0.138], ["O", 0.9663, 0.0896, 0.5812], ["O", 0.0431, 0.7018, 0.9638], ["O", 0.9779, 0.8822, 0.2085], ["Zr", 0.2119, 0.9673, 0.3879], ["O", 0.9648, 0.9882, 0.9865], ["O", 0.9396, 0.3149, 0.7668], ["Zr", 0.4087, 0.6942, 0.9559], ["Zr", 0.0342, 0.4218, 0.6211], ["Si", 0.0958, 0.0466, 0.6365], ["O", 0.7938, 0.1444, 0.3458], ["O", 0.8374, 0.1057, 0.8478], ["O", 0.3854, 0.0972, 0.8085], ["Zr", 0.3645, 0.9674, 0.0631], ["Zr", 0.8284, 0.1733, 0.684], ["O", 0.6055, 0.039, 0.8047], ["Zr", 0.5312, 0.188, 0.7031], ["O", 0.3654, 0.0722, 0.3972], ["O", 0.8778, 0.523, 0.204], ["Zr", 0.9712, 0.1961, 0.4068], ["O", 0.3436, 0.4052, 0.5013], ["O", 0.3373, 0.5833, 0.8319], ["O", 0.1998, 0.153, 0.6175], ["O", 0.1833, 0.9199, 0.9918], ["Zr", 0.325, 0.4802, 0.6852], ["Zr", 0.4397, 0.5488, 0.4203], ["O", 0.6066, 0.9338, 0.3277], ["O", 0.3419, 0.8215, 0.422], ["O", 0.4491, 0.6002, 0.6028], ["O", 0.6895, 0.56, 0.7707], ["O", 0.7169, 0.8654, 0.0013], ["Zr", 0.2941, 0.7113, 0.2294], ["O", 0.0862, 0.0768, 0.3313], ["O", 0.7701, 0.1542, 0.0934], ["Zr", 0.6226, 0.6671, 0.6359], ["Zr", 0.8147, 0.573, 0.4016], ["O", 0.2521, 0.5848, 0.3662], ["O", 0.6922, 0.2923, 0.7683], ["O", 0.2389, 0.3154, 0.2899], ["O", 0.0424, 0.7615, 0.6897], ["O", 0.0779, 0.6665, 0.2085], ["O", 0.1524, 0.2465, 0.9281], ["O", 0.4593, 0.0356, 0.6076], ["O", 0.8974, 0.3608, 0.9998], ["O", 0.1456, 0.9343, 0.5587], ["Zr", 0.0872, 0.0054, 0.1325], ["O", 0.9805, 0.5251, 0.4579], ["Zr", 0.1073, 0.4476, 0.3296], ["Si", 0.0018, 0.7688, 0.288], ["O", 0.5252, 0.2755, 0.5345], ["Zr", 0.189, 0.7427, 0.5638], ["O", 0.6856, 0.1266, 0.5828], ["Zr", 0.6544, 0.0686, 0.2297], ["O", 0.8527, 0.7702, 0.8093], ["O", 0.2302, 0.8984, 0.2183], ["O", 0.4762, 0.4062, 0.3072], ["Zr", 0.7054, 0.7004, 0.9203], ["O", 0.3951, 0.8731, 0.9077], ["O", 0.6322, 0.5863, 0.4639], ["Zr", 0.9729, 0.1927, 0.9512], ["O", 0.6487, 0.4029, 0.1118], ["O", 0.0948, 0.3269, 0.4756], ["O", 0.1732, 0.5665, 0.6107], ["O", 0.5468, 0.0423, 0.0762], ["O", 0.0407, 0.1809, 0.1137], ["O", 0.5635, 0.1919, 0.3152], ["O", 0.7421, 0.3994, 0.3484], ["Zr", 0.0437, 0.8591, 0.8833], ["O", 0.4141, 0.8124, 0.1229], ["O", 0.8696, 0.7265, 0.3359], ["Zr", 0.2208, 0.2881, 0.1071], ["O", 0.8163, 0.6802, 0.5852], ["O", 0.9292, 0.5451, 0.7283], ["Zr", 0.8022, 0.348, 0.1732], ["O", 0.8251, 0.5727, 0.967], ["O", 0.1009, 0.7926, 0.3963], ["Zr", 0.8074, 0.4353, 0.8348], ["O", 0.0862, 0.0304, 0.7783]]}, "run_times": ["r²SCAN and HSE06 on the channel's crystal in our DFT code (8 atoms): 15 s on 16 vCPUs (AMD EPYC).", "melt, quench and vibrations of the glass with PET-MAD, 6 runs (99 atoms): 1,009 to 1,249 s each on 4 vCPUs (Intel Xeon).", "r²SCAN relaxation of the glass in our DFT code, 6 runs (99 atoms): 98 to 351 s each on 16 vCPUs (AMD EPYC, Intel Xeon).", "levels of the glass in our DFT code, once with HSE06 and twice with dielectric-dependent PBE0, 6 runs (99 atoms): 183 to 368 s each on 16 vCPUs (AMD EPYC).", "melt and quench of the insulator on the channel with PET-MAD, 10 runs (217 atoms): 1,034 to 1,223 s each on 16 vCPUs (AMD EPYC, Intel Xeon).", "r²SCAN relaxation of the stack in our DFT code, 10 runs (217 atoms): 123 to 203 s each on 16 vCPUs (AMD EPYC)."]}